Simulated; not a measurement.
{"formula": "Rb2VCl5", "space_group": "Fmm2", "property": "magnetic ground state among collinear orders", "method": {"name": "r²SCAN+U+rVV10 (U = 1 eV on V)", "program": "dft", "known_error": "On oxides and halides with a U in our tests, it told rightly whether a magnet has a net moment or is an antiferromagnet in 158 of 184, missed measured ordered moments by 0.3 μB on average, and gave an order to 10 of 11 that really have none. Its competing phases and elements may have used any of our builds. Put on one zero, their energies agreed within 0.13 meV per atom in nine of ten, but about one magnetic run in fifty ended in another state."}, "notes": ["The moments are spins alone, and a site's is that within a sphere whose radius is about 0.4 of its atom's shortest bond.", "In our tests on five chlorides and bromides, the gap in r²SCAN with a U was up to 1.5 eV too narrow."], "caution": "Some of these results are doubtful; see the notes after them.", "values": {"magnetic_order": "antiferromagnetic", "kind_of_order_is_decided_in_this_method": true, "net_moment_μB_per_formula_unit": 0.0, "site_moments_μB": {"V": [1.67, -1.67]}, "list_of_orders": [{"order": "the ground state's order (spins opposed in all of the V–V pairs at 6.81 Å and none at 6.96 Å)", "energy_meV_per_magnetic_atom": -1.0}, {"order": "spins opposed in all of the V–V pairs at 6.81 Å and all at 6.96 Å", "energy_meV_per_magnetic_atom": -0.6}, {"order": "spins opposed in half of the V–V pairs at 6.81 Å and half at 6.96 Å", "energy_meV_per_magnetic_atom": -0.4}, {"order": "parallel spins", "energy_meV_per_magnetic_atom": 0}]}, "structure": {"cell": {"a": 10.192, "b": 10.597, "c": 9.04}, "sites": [["Rb", "8b", 0.25, 0.25, 0], ["V", "4a", 0, 0, 0.2107], ["Cl", "4a", 0, 0, 0.9664], ["Cl", "8c", 0, 0.2268, 0.2378], ["Cl", "8d", 0.2167, 0, 0.2811]], "relaxed_in": "r²SCAN+U+rVV10 (U = 1 eV on V)", "starting_structure": "a calculated one from the Alexandria database"}, "ground_state": {"method": "r²SCAN+U+rVV10", "program": "dft", "energy_above_hull_meV_per_atom": 69}, "notes_on_the_results": {"notes": ["By their coarse meshes of k-points, the list's energies can be several meV off.", "The crystal's relaxation moved far from the starting structure.", "Spins are opposed in all of the V–V pairs at 6.81 Å and in none at 6.96 Å. The spins form alternating (100) layers, 5.1 Å apart. With its spins parallel, the net moment is 2.00 μB per formula unit, which counts the spin outside the spheres too.", "This is the lowest state found from ten collinear starts. The list's distances and energies, per V, are from rougher runs with fewer k-points, on the structure relaxed from parallel spins. With the full k-points, and relaxed only where that promised a gain, this state lies 1.0 meV per V below parallel spins. Relaxing this order promised next to no gain, so its structure is the one to which the parallel start relaxed. The list leaves out further states, from +0.1 up.", "The electrons with a U may settle in several states, and this is the lowest that a search found in this cell."]}}